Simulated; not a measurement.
{"formula": "Li4TiO4", "space_group": "Cmcm", "property": "effective masses", "method": {"name": "r²SCAN without spin–orbit coupling or phonons, as the bare bands' conductivity masses, averaged over each edge's carriers at 300 K", "program": "The DFT code and BoltzTraP2 26.3.1"}, "notes": ["A carrier's mass is the harmonic mean over directions.", "The distance to the next band is the least at one k-point, among the states within 0.1 eV of the edge.", "Coordinates of k are in the reciprocal axes of the conventional cell.", "The remaining notes are on the crystal's structure and ground state.", "In a wide-gap oxide of Ti, V, Nb, Ta, Mo or W, the gap in r²SCAN is typically 0 to 15% below the measured edge of absorption, by our tests."], "caution": "Some of these results are doubtful; see the notes after them.", "values": {"electron_mass_mₑ": 8.1, "electron_masses_by_direction_mₑ": {"along c": 3.8, "along b": 14, "along a": 26}, "electron_density_of_states_mass_mₑ": 11, "effective_density_of_conduction_states_at_300_K_per_cm3": 9.1e+20, "conduction_bottom_at": "near k = (0.62, 0, 0)", "distance_to_the_next_conduction_band_eV": 0.1, "hole_mass_mₑ": 4.2, "hole_masses_by_direction_mₑ": {"along c": 2.2, "along a": 6.0, "along b": 11}, "hole_density_of_states_mass_mₑ": 10, "effective_density_of_valence_states_at_300_K_per_cm3": 8.3e+20, "valence_top_at": "Γ", "distance_to_the_next_valence_band_eV": 0.0}, "structure": {"cell": {"a": 7.884, "b": 7.357, "c": 6.12}, "sites": [["Li", "8e", 0.1593, 0, 0], ["Li", "8g", 0.1456, 0.2682, 0.25], ["Ti", "4c", 0, 0.6589, 0.25], ["O", "8f", 0, 0.2031, 0.5016], ["O", "8g", 0.1982, 0.5308, 0.25]], "relaxed_in": "r²SCAN", "starting_structure": "a calculated one from the Materials Project"}, "ground_state": {"method": "r²SCAN", "program": "dft", "energy_above_hull_meV_per_atom": 0, "magnetic_order": "none"}, "notes_on_the_results": {"notes": ["The valence band comes within 0.02 eV of its top at a point near k = (0.62, 0, 0) too.", "HSE06 puts the conduction bottom near k = (0.5, 0, 0), so the electrons' masses may differ from these.", "The remaining notes are on the crystal's structure and ground state.", "Learned potentials relaxed some other structures of this formula and put them higher, and DFT didn't calculate them, so one may still be lower."], "on_the_method": {"known_error": "We have no test on bands as narrow as its electrons' and holes', whose masses depend strongly on the functional, and whose real carriers often hop as small polarons."}}, "run_times": {"this_property": ["r²SCAN single point with band energies, 3 runs (18 atoms, 54 k-points): from 6 s (bands at 6 k-points) to 12 s (bands at 63 k-points) on 4 vCPUs (AMD EPYC), summing to 25 s.", "r²SCAN single point with band energies, 4 runs (18 atoms, 54 k-points): from 9 s to 11 s (both of those: bands at 320 k-points) on 16 vCPUs (AMD EPYC), summing to 40 s.", "BoltzTraP2, band interpolation and Boltzmann transport (18 atoms, 10 bands, 578 irreducible k-points): 29 s on 4 vCPUs (AMD EPYC).", "Together these used 14 vCPU-minutes."]}}